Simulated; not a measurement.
{"formula": "Y4SnPTe2", "space_group": "P2/m", "property": "relaxed structure and formation energy", "method": {"name": "r²SCAN+rVV10", "program": "dft"}, "notes": ["A learned potential took the relaxation's first steps, and DFT finished it. No distortion of lower symmetry was looked for, except any that an order of spins or orbitals brings, so the crystal may be unstable against one.", "The values with spin–orbit coupling rest on a further run, with no atom moved. All the others leave it out.", "The hull is built from a list of measured and predicted phases of these elements, in the same method. Most of those were relaxed by a learned potential and then loosely by DFT, which in a few left the potential's cell as it was.", "In our tests the cohesive energies of 22 transition metals missed by 0.4 eV per atom on average, and a compound carries its elements' errors in proportion.", "The states at the Fermi level are averaged over about 0.1 eV.", "A label such as Y1 counts that element's sites, in the structure's order.", "Our list of phases has no other structure of this formula, so none was compared."], "structure": {"cell": {"a": 7.392, "b": 4.25, "c": 7.484, "beta": 109.21}, "sites": [["Y", "2m", 0.2697, 0, 0.7801], ["Y", "2n", 0.2542, 0.5, 0.2283], ["Sn", "1a", 0, 0, 0], ["P", "1e", 0.5, 0.5, 0], ["Te", "1f", 0, 0.5, 0.5], ["Te", "1g", 0.5, 0, 0.5]], "relaxed_in": "r²SCAN+rVV10", "before_relaxation": {"source": "a calculated one from the Alexandria database", "space_group": "P2/m", "cell": {"a": 7.427, "b": 4.263, "c": 7.515, "beta": 109.01}, "sites": [["Y", "2m", 0.2717, 0, 0.7813], ["Y", "2n", 0.2552, 0.5, 0.2287], ["Sn", "1a", 0, 0, 0], ["P", "1e", 0.5, 0.5, 0], ["Te", "1f", 0, 0.5, 0.5], ["Te", "1g", 0.5, 0, 0.5]]}}, "values": {"formation_energy_eV_per_atom": -1.532, "energy_above_hull_meV_per_atom": 37, "cohesive_energy_eV_per_atom": 5.21, "band_gap_eV": 0.0, "states_at_fermi_level_per_eV_per_atom": 0.28, "unenhanced_sommerfeld_coefficient_mJ_per_K2_per_mol_of_atoms": 0.66, "density_g_per_cm3": 5.69, "volume_Å3_per_atom": 27.75, "magnetic_order": "none", "formation_energy_with_spin_orbit_eV_per_atom": -1.529, "band_gap_with_spin_orbit_eV": 0.0, "states_at_fermi_level_with_spin_orbit_per_eV_per_atom": 0.28, "dimensions_of_bonding": 3, "is_polar": false, "nearest_neighbours_Å": {"Y–P": 2.87, "Y–Sn": 2.97, "Y–Te": 3.09}, "neighbours": {"Y1": "2 P at 2.88 Å, 1 Sn at 2.97 Å and 3 Te (1 at 3.10 and 2 at 3.18 Å)", "Y2": "1 P at 2.87 Å, 2 Sn at 2.98 Å and 3 Te (2 at 3.09 and 1 at 3.19 Å) [YPTe₃, with angles of 86, 87, 92 and 177°]", "Sn": "6 Y (2 at 2.97 and 4 at 2.98 Å) [octahedron, angles 85 to 95°]", "P": "6 Y (2 at 2.87 and 4 at 2.88 Å)", "Te1": "6 Y (4 at 3.18 and 2 at 3.19 Å)", "Te2": "6 Y (4 at 3.09 and 2 at 3.10 Å)"}, "shortest_distances_of_other_pairs_Å": {"Y–Y": 3.88}, "lowest_mixture_of_other_formulas": [{"formula": "Y2PTe", "space_group": "P6_3/mmc", "share_of_atoms": 0.5, "formation_energy_eV_per_atom": -1.838, "structure_is_by_analogy": true}, {"formula": "Y2SnTe", "space_group": "I4_1/amd", "share_of_atoms": 0.5, "formation_energy_eV_per_atom": -1.3, "structure_is_from": "Alexandria"}], "energy_above_that_mixture_meV_per_atom": 37}, "notes_on_the_results": {"notes": ["Through its 2 P and 3 Te, Y1 shares edges with 8 Y, and corners with 9 Y (Y–P/Te–Y 87 to 180°). Through its 1 P and 3 Te, Y2 shares edges with 5 Y, and corners with 10 Y (Y–P/Te–Y 87 to 180°). That count leaves out Sn.", "The formation energy is relative to hcp Y (ferromagnetic in r²SCAN+rVV10, unlike the real metal; the moments lower that metal by about 40 meV per Y atom), grey Sn, black P (measured enthalpies usually start from red P or else from white P, which lies higher) and trigonal Te.", "No lower state came from starting with parallel spins."], "on_the_method": {"known_error": "On compounds with a large volume per atom in our tests, it missed measured formation enthalpies by 0.06 eV per atom and volumes by 1.7% on average. Its competing phases and elements may have used any of our builds. Put on one zero, their energies agreed within 0.13 meV per atom in nine of ten, but about one magnetic run in fifty ended in another state."}}, "run_times": {"relaxation_and_ground_state": ["The learned potential PET-MAD, first guess at the structure, which DFT may not use (8 atoms): 8 s on 4 vCPUs (AMD EPYC).", "r²SCAN+rVV10 single point, 2 runs (8 atoms): 11 s (144 k-points, light settings) and 12 s (48 k-points, spin-polarised) on 4 vCPUs (Intel Xeon).", "r²SCAN+rVV10 single point, 3 runs (8 atoms): from 5 s (384 k-points) to 12 s (144 k-points, spin-polarised, light settings) on 16 vCPUs, summing to 26 s.", "r²SCAN+rVV10 relaxation (8 atoms, 168 k-points, 5 steps): 6 s on 16 vCPUs (AMD EPYC).", "r²SCAN+rVV10 single point with band energies (8 atoms, 224 k-points, bands at 311 k-points): 13 s on 16 vCPUs (Intel Xeon).", "r²SCAN+rVV10 single point with density of states (8 atoms, 80 k-points, 640-point k-mesh for the density of states): 12 s on 16 vCPUs (Intel Xeon).", "r²SCAN+rVV10+SOC single point with density of states (8 atoms, 80 k-points, 640-point k-mesh for the density of states): 46 s on 16 vCPUs (Intel Xeon).", "Together these used 30 vCPU-minutes."]}}